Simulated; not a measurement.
{"property": "formation energy and charge levels of a defect in a 2D semiconductor or insulator", "host": "monolayer h-BN (honeycomb)", "formula": "BN", "defect": "Cl on a site of N beside Cl on a site of N", "symbol": "Cl_N–Cl_N", "series": ["Atoms on a site of N, beside another of the same, in monolayer h-BN, with what is put in changing", "Monolayers with Cl on the site of an anion beside Cl on the site of an anion, with the host changing"], "method": "Plane-wave PAW DFT in our DFT code, on a free-standing monolayer that repeats only in its plane, with no symmetry and no vibrations. r²SCAN+rVV10 made 92 rough relaxations in a cell of 50 sites at one k-point, from different sites, remade bonds, random moves and net spins, and from the lowest neutral shapes among 120 relaxations in the learned potential PET-MAD and in another. r²SCAN+rVV10 relaxed the lowest few at each charge in the main cell of 162 sites at Γ, and HSE06, which has no dispersion here, relaxed the lowest few of those, and each charge's shape at the next. r²SCAN+rVV10 also tried HSE06's lowest. rev-vdW-DF2 relaxed only r²SCAN+rVV10's lowest, or failing that HSE06's. Each of these three functionals has its own lattice, which is held. Forces were brought under 0.025 eV/Å. The charges from −2 to +2 were tried. The screened hybrid is a single point on HSE06's structure. It is r²SCAN with a share of exact exchange that follows the sheet's calculated screening, from 18% at short range to 100% at long range. Spin–orbit coupling is only in the values that name it, which are single points with any moment along the normal. Each listed charge's lowest state in the main cell was tested by our DFT code's search for lower electronic states. A charged cell is corrected to a lone defect by our own form of the dielectric-slab correction (after Komsa and others, Phys. Rev. X 4, 031044), with r²SCAN+rVV10's static polarisabilities and the far atoms' potentials.", "lab_check_and_known_error": "This kind missed its lab check for levels, sites and ionisation energies, and passed it for the type of doping. The levels were measured by tunnelling in Mo and W dichalcogenides on substrates, while these sheets are free, and are themselves uncertain by 0.1 to 0.35 eV. With spin–orbit shifts added, HSE06's one-electron levels missed 21 measured depths by 0.30 eV on average (14% of the gap, against a mark of 10%), mostly by being shallower, and ordered 87% of clearly different pairs rightly. Its charge transition levels missed 12 by 0.29 eV (15%), the screened hybrid's by 0.27 (14%), and both ordered only 55% rightly. HSE06 had the measured type of doping in 24 of 26 cases, and the site, shape or spin in 10 of 14, some of them measured on thicker crystals, and two hosts' ionisation energies missed by 3% on average. Before doubtful measurements were set aside those were 25 of 29, 10 of 15 and, for three hosts, 6%. No formation energy was checked against a measurement. In r²SCAN+rVV10, and mostly in Mo and W dichalcogenides, a cell about twice as large moved formation energies and levels by 0.02 eV on average (under 1% of the mean energy or gap), though a shallow carrier's can move by 0.2. In that functional VASP repeated 49 formation energies to 0.02 eV on average (0.7% of their mean size), and 99 levels to under 0.01 eV (0.3% of the gap). In 59 cases from across this kind, a search with three times the starts found an HSE06 state that was over 0.1 eV lower (4% of a typical gap) at 10 of 195 charges, by up to 0.85 eV, though at none in a Mo or W dichalcogenide.", "definitions": "A defect counts as named while its guests stay near their sites and no other atom leaves its own by most of a bond. Other defects of the same atoms, such as swaps, weren't searched in full. Charge transition levels are thermodynamic, between the lowest shapes and spins found at each charge, and include the weakly screened energy of charging a sheet in vacuum. Of the band gaps, only the screened hybrid's and G₀W₀'s have that energy too, so a level just beyond another method's edge (a negative depth) can be inside a free sheet's gap. The screened hybrid's depths can be a few tenths of an eV too large, as its gap is mostly wider than G₀W₀'s and lacks spin–orbit coupling. A substrate or a dielectric would narrow the gap, and make donors and acceptors shallower. A carrier spreads over the cell if its mean weight on the outer half of the atoms is over 60% of that on all. A charge that is only such a carrier isn't counted, and a method that doesn't hold a charge has no value for its levels. A defect that is positive at mid-gap acts as a donor, and one that is negative as an acceptor, while a neutral one may still be a deep trap. There two charges are given where a level lies within 0.1 eV, and a neutral defect's spread carrier counts as given up. The screening length is 2π times the in-plane polarisability. One-electron levels are Kohn–Sham eigenvalues above that method's valence band, aligned by the far atoms with no charge correction. They're among the ten bands on either side of the last filled one, less those that spread over the cell. Without spin or spin–orbit coupling each holds two electrons. HSE06's solid reservoirs have r²SCAN+rVV10's cells, which are scaled to its own minimum unless they hold layers, chains or molecules. In a limit that is rich in one of the host's elements, the monolayer sets the other's, and no further compound is considered. A method in which the monolayer is unstable against its elements has no such limits. Heights count from the bent sheet, and nearest atoms are in Å from the defect's middle, with z along the normal. Moments are Hirshfeld's. A small v is a vacancy.", "notes": ["The bottom of this sheet's conduction band is a weakly bound state near the vacuum level, so depths from it are less sure.", "Cl_N–Cl_N(+2) bends or strains the whole cell, so its energy depends on the cell's size.", "Cl_N–Cl_N(+2) fits the model of its charge poorly, so its correction is less sure.", "Cl_N–Cl_N(+1) bends or strains the whole cell, so its energy depends on the cell's size.", "Cl_N–Cl_N(-2) bends or strains the whole cell, so its energy depends on the cell's size.", "Cl_N–Cl_N(-2) fits the model of its charge poorly, so its correction is less sure.", "In the screened hybrid the charge -2 is stable over less than 0.15 eV, which is within the method's error."], "host_values": {"lattice_constants_Å": {"HSE06": [2.495], "r²SCAN+rVV10": [2.499], "rev-vdW-DF2": [2.509]}, "bonds_in_HSE06_Å": {"B–N": [1.44]}, "band_gap_eV": {"HSE06": 5.67, "screened hybrid": 7.72, "r²SCAN+rVV10": 5.21, "rev-vdW-DF2": 4.36, "r²SCAN+rVV10 with spin–orbit coupling": 5.21, "G₀W₀ from r²SCAN, on HSE06's structure": 7.34}, "valence_band_from_the_vacuum_eV": {"HSE06": -6.57, "screened hybrid": -7.85, "r²SCAN+rVV10": -6.04, "rev-vdW-DF2": -5.97, "r²SCAN+rVV10 with spin–orbit coupling": -6.04}, "static_screening_length_in_r²SCAN+rVV10_Å": 8.6, "formation_energy_eV_per_formula_unit": {"HSE06": -2.67, "r²SCAN+rVV10": -2.69, "rev-vdW-DF2": -2.55}}, "formation_energy_when_neutral_eV": {"from Cl₂ gas and N₂ gas": {"HSE06": 7.94, "r²SCAN+rVV10": 7.7, "rev-vdW-DF2": 7.46}, "on the two limits": "They are lower bounds, since a guest's own compounds with the host's elements may form first, which can raise them by several eV.", "B-rich, with Cl from Cl₂ gas": {"HSE06": 2.6, "r²SCAN+rVV10": 2.32, "rev-vdW-DF2": 2.36}, "N-rich, with Cl from Cl₂ gas": {"HSE06": 7.94, "r²SCAN+rVV10": 7.7, "rev-vdW-DF2": 7.46}}, "energy_to_part_it_into_its_two_neutral_defects_eV": {"HSE06": 1.52, "r²SCAN+rVV10": 1.5, "rev-vdW-DF2": 1.47}, "charge_with_the_Fermi_level_at_mid_gap": {"HSE06": "0", "screened hybrid": "0", "r²SCAN+rVV10": "0", "rev-vdW-DF2": "0"}, "charges_stable_within_the_gap": {"HSE06": [0, -1], "screened hybrid": [2, 1, 0, -1, -2]}, "charge_transition_levels": [{"transition": "(+2/+1)", "caution": "Some of these results are doubtful; see the notes after them.", "from_the_vacuum_eV": {"HSE06": -6.97, "screened hybrid": -7.04, "r²SCAN+rVV10": -6.96, "rev-vdW-DF2": -7.03, "r²SCAN+rVV10 with spin–orbit coupling": -6.96}, "above_the_valence_band_eV": {"HSE06": -0.4, "screened hybrid": 0.81, "r²SCAN+rVV10": -0.92, "rev-vdW-DF2": -1.06, "r²SCAN+rVV10 with spin–orbit coupling": -0.92}, "below_the_conduction_band_eV": {"HSE06": 6.07, "screened hybrid": 6.91, "r²SCAN+rVV10": 6.12, "rev-vdW-DF2": 5.42, "r²SCAN+rVV10 with spin–orbit coupling": 6.12}, "notes_on_the_results": {"caution": ["At the charge +2 the same atoms were 0.3 eV lower as another defect, in r²SCAN+rVV10's rough search, which isn't counted."]}}, {"transition": "(+1/0)", "from_the_vacuum_eV": {"HSE06": -6.65, "screened hybrid": -6.66, "r²SCAN+rVV10": -6.52, "rev-vdW-DF2": -6.71, "r²SCAN+rVV10 with spin–orbit coupling": -6.52}, "above_the_valence_band_eV": {"HSE06": -0.08, "screened hybrid": 1.18, "r²SCAN+rVV10": -0.48, "rev-vdW-DF2": -0.73, "r²SCAN+rVV10 with spin–orbit coupling": -0.48}, "below_the_conduction_band_eV": {"HSE06": 5.75, "screened hybrid": 6.54, "r²SCAN+rVV10": 5.69, "rev-vdW-DF2": 5.1, "r²SCAN+rVV10 with spin–orbit coupling": 5.69}}, {"transition": "(0/-1)", "caution": "Some of these results are doubtful; see the notes after them.", "from_the_vacuum_eV": {"HSE06": -1.89, "screened hybrid": -1.95, "r²SCAN+rVV10": -1.98, "rev-vdW-DF2": -2.17, "r²SCAN+rVV10 with spin–orbit coupling": -1.98}, "above_the_valence_band_eV": {"HSE06": 4.68, "screened hybrid": 5.9, "r²SCAN+rVV10": 4.06, "rev-vdW-DF2": 3.81, "r²SCAN+rVV10 with spin–orbit coupling": 4.06}, "below_the_conduction_band_eV": {"HSE06": 0.99, "screened hybrid": 1.82, "r²SCAN+rVV10": 1.15, "rev-vdW-DF2": 0.56, "r²SCAN+rVV10 with spin–orbit coupling": 1.15}, "notes_on_the_results": {"caution": ["At the charge -1 the same atoms were 0.9 eV lower as another defect, in r²SCAN+rVV10's rough search, though against the neutral state the counted one then gained most of that in the main cell."]}}, {"transition": "(-1/-2)", "caution": "Some of these results are doubtful; see the notes after them.", "from_the_vacuum_eV": {"HSE06": -0.26, "screened hybrid": -0.21, "r²SCAN+rVV10": -0.2, "rev-vdW-DF2": -0.57, "r²SCAN+rVV10 with spin–orbit coupling": -0.2}, "above_the_valence_band_eV": {"HSE06": 6.31, "screened hybrid": 7.63, "r²SCAN+rVV10": 5.84, "rev-vdW-DF2": 5.4, "r²SCAN+rVV10 with spin–orbit coupling": 5.84}, "below_the_conduction_band_eV": {"HSE06": -0.64, "screened hybrid": 0.09, "r²SCAN+rVV10": -0.64, "rev-vdW-DF2": -1.04, "r²SCAN+rVV10 with spin–orbit coupling": -0.63}, "notes_on_the_results": {"caution": ["At the charge -1 the same atoms were 0.9 eV lower as another defect, in r²SCAN+rVV10's rough search, though against the neutral state the counted one then gained most of that in the main cell."]}}], "agreement_of_the_methods": "HSE06, r²SCAN+rVV10 and rev-vdW-DF2 agree on the sign of the formation energy from the elements, and span 0.48 eV, or 6% of the largest. HSE06, screened hybrid, r²SCAN+rVV10 and rev-vdW-DF2 agree on its charge at mid-gap. From the vacuum, the 4 functionals' (+2/+1) levels span 0.08 eV, or 1% of HSE06's gap. From the vacuum, the 4 functionals' (+1/0) levels span 0.19 eV, or 3% of HSE06's gap. From the vacuum, the 4 functionals' (0/-1) levels span 0.28 eV, or 5% of HSE06's gap. From the vacuum, the 4 functionals' (-1/-2) levels span 0.37 eV, or 7% of HSE06's gap.", "states": [{"charge": 2, "method": "HSE06", "net_spin_μB": 0, "structure": "One Cl lies 0.98 Å along the normal and 0.32 Å sideways from a site of N, with 3 B at 1.95, 1.99 and 2.07 Å. One Cl lies 1.87 Å along the normal and 0.25 Å sideways from a site of N, with 1 B at 1.79 Å. From it, that site's other neighbours are 2 B at 2.83 and 2.93 Å. The two sites are 2.50 Å apart. Of the host's atoms, these have drawn together: B–B from 2.50 to 1.79 Å. The sheet bends by 0.8 Å across the cell. The Cl and the other Cl are 3.68 Å apart.", "Bader_charges_e": ["Cl -0.66", "Cl -0.69"], "one_electron_levels_in_the_gap_eV": {"HSE06": ["2.83: empty, 72% on B, 17% on N, 11% on Cl", "3.41: empty, 66% on B, 18% on N, 16% on Cl", "3.65: empty, 64% on B, 22% on Cl, 14% on N", "3.98: empty, 63% on B, 20% on Cl, 18% on N", "4.42: empty, 64% on B, 19% on N, 17% on Cl", "4.70: empty, 58% on B, 23% on Cl, 19% on N", "5.14: empty, 72% on B, 25% on N", "5.49: empty, 74% on B, 25% on N", "5.55: empty, 60% on B, 32% on N, 8% on Cl"], "r²SCAN+rVV10 with spin–orbit coupling": ["2.08 (×2): empty", "2.63 (×2): empty", "2.88 (×2): empty", "3.22 (×2): empty", "3.70 (×2): empty", "3.90 (×2): empty", "4.40 (×2): empty", "4.73 (×2): empty", "4.87 (×2): empty", "4.96 (×2): empty"]}, "charge_correction_eV": 3.53, "nearest_atoms": ["Cl 0.59 -0.85 -0.93", "Cl -0.45 1.02 2.07", "B -1.23 0.02 -0.46", "B -2.02 1.62 -0.33", "B 0.55 -2.76 -0.40", "B 2.04 -0.26 0.24", "B 0.69 1.82 0.94", "N -1.90 3.05 -0.16", "N 1.81 -3.29 -0.22", "N -0.72 -3.29 -0.37", "N -2.03 -1.09 -0.41", "N 0.56 3.14 0.47", "N 3.09 -1.14 0.19", "N -3.30 1.00 -0.33", "N 1.88 1.05 0.63", "B -0.69 3.82 0.13", "B 3.08 -2.59 -0.02", "B -1.99 -2.57 -0.37"]}, {"charge": 1, "method": "HSE06", "net_spin_μB": 1, "structure": "One B lies 0.56 Å along the normal and 0.71 Å sideways from a site of N, with 1 N at 1.61 Å, 2 B at 1.79 and 2.00 Å and 1 Cl at 1.85 Å. One Cl lies 1.31 Å along the normal and 0.21 Å sideways from a site of N, with 2 B at 1.87 Å. One Cl lies 2.41 Å along the normal and 0.68 Å sideways from a site of N, with 1 B at 1.85 Å. A site of B is empty. The sheet bends by 0.8 Å across the cell. The Cl and the other Cl are 3.08 Å apart.", "largest_moments_μB": ["B 0.31", "B 0.19", "B 0.15", "Cl 0.13", "N 0.06"], "Bader_charges_e": ["B +1.01", "Cl -0.69", "Cl -0.67"], "one_electron_levels_in_the_gap_eV": {"HSE06": ["0.29: up, filled, 66% on B, 19% on Cl, 15% on N", "4.08: up, empty, 71% on B, 19% on N, 10% on Cl", "4.68: up, empty, 71% on B, 20% on N, 9% on Cl", "5.16: up, empty, 63% on B, 19% on Cl, 18% on N", "5.51: up, empty, 54% on B, 33% on N, 13% on Cl", "2.59: down, empty, 74% on B, 14% on Cl, 12% on N", "4.10: down, empty, 71% on B, 19% on N, 10% on Cl", "4.80: down, empty, 71% on B, 20% on N, 9% on Cl", "5.21: down, empty, 63% on B, 19% on Cl, 18% on N", "5.52: down, empty, 55% on B, 32% on N, 12% on Cl"], "r²SCAN+rVV10 with spin–orbit coupling": ["0.23: filled", "1.84: empty", "3.33 (×2): empty", "3.90: empty", "4.06: empty", "4.35: empty", "4.42: empty", "4.85 (×2): empty", "4.95: empty", "4.98: empty", "5.08: empty", "5.12: empty", "5.19 (×2): empty"]}, "charge_correction_eV": 0.85, "nearest_atoms": ["B -0.68 0.52 -0.79", "Cl 1.16 -1.18 -1.90", "Cl -0.93 0.98 -2.56", "N -1.47 -0.83 -0.39", "B 0.91 1.69 -0.48", "B -1.65 1.83 -0.05", "B 1.04 -2.71 -0.83", "B 2.45 -0.31 -0.85", "B -1.46 -2.31 -0.44", "N 0.92 3.13 -0.31", "B -2.78 -0.30 -0.03", "N -2.83 1.12 0.22", "N -0.24 -3.16 -0.56", "N -1.55 3.23 0.00", "N 2.22 1.04 -0.57", "N 2.29 -3.27 -0.54", "N 3.55 -1.10 -0.55", "B -0.30 3.92 -0.15"], "next_states_found": [{"higher_by_eV": {"HSE06": 0.8}, "net_spin_μB": 1, "structure": "One B lies 0.80 Å along the normal and 0.90 Å sideways from a site of B, with 1 N at 1.45 Å and 1 B at 1.73 Å. One Cl lies 1.02 Å along the normal and 0.26 Å sideways from a site of N, with 2 B at 1.87 and 1.90 Å. One Cl lies 1.91 Å along the normal and 0.36 Å sideways from a site of N, with 1 B at 1.78 Å. From it, that site's other neighbours are 1 B at 2.96 Å. The sheet bends by 0.7 Å across the cell. The Cl and the other Cl are 3.86 Å apart."}]}, {"charge": 0, "method": "HSE06", "net_spin_μB": 0, "structure": "One B lies 0.83 Å along the normal and 0.77 Å sideways from a site of B, with 1 N at 1.45 Å, 1 Cl at 1.77 Å and 1 B at 1.78 Å. One Cl lies 2.40 Å along the normal and 0.67 Å sideways from a site of B, with 1 B at 1.77 Å. One Cl lies 1.89 Å along the normal and 0.26 Å sideways from a site of N, with 1 B at 1.80 Å. From it, that site's other neighbours are 1 B at 2.89 Å. A site of N is empty, and around it B–B is 2.02 Å, against 2.50 Å in the perfect sheet. The sheet bends by 0.5 Å across the cell. The Cl and the other Cl are 4.46 Å apart.", "Bader_charges_e": ["B +1.41", "Cl -0.75", "Cl -0.73"], "one_electron_levels_in_the_gap_eV": {"HSE06": ["4.53: empty, 72% on B, 15% on N, 13% on Cl", "5.10: empty, 76% on B, 18% on N, 6% on Cl"], "r²SCAN+rVV10 with spin–orbit coupling": ["3.72 (×2): empty", "4.30 (×2): empty", "5.11 (×2): empty"]}, "nearest_atoms": ["B -0.78 0.03 -0.96", "Cl 0.32 -0.18 -2.32", "Cl -0.03 1.03 1.96", "B 1.16 -2.49 0.10", "B 2.18 -0.75 0.24", "N -1.54 -1.09 -0.43", "B -1.59 1.52 -0.42", "B 1.08 1.61 0.67", "B -2.84 -0.49 -0.18", "N -0.15 -3.20 -0.05", "B -1.43 -2.54 -0.23", "N 2.18 0.75 0.33", "N -2.86 0.93 -0.17", "N 0.98 2.99 0.23", "N -1.50 2.98 -0.26", "N 2.29 -3.39 0.11", "N 3.51 -1.29 0.15", "B -0.27 3.70 -0.04", "B 3.55 -2.72 0.11"], "next_states_found": [{"higher_by_eV": {"HSE06": 1.41}, "net_spin_μB": 0, "structure": "One B lies 0.46 Å along the normal and 0.49 Å sideways from a site of N, with 2 B at 1.65 and 1.77 Å, 1 N at 1.81 Å and 1 Cl at 1.95 Å. One Cl lies 1.27 Å along the normal and 0.15 Å sideways from a site of N, with 2 B at 1.86 Å. One Cl lies 2.44 Å along the normal and 0.67 Å sideways from a site of N, with 1 B at 1.95 Å. A site of B is empty. The sheet bends by 1.0 Å across the cell. The Cl and the other Cl are 3.08 Å apart."}]}, {"charge": -1, "method": "HSE06", "net_spin_μB": 1, "structure": "One B lies 0.65 Å along the normal and 0.80 Å sideways from a site of B, with 1 N at 1.55 Å, 1 B at 1.72 Å and 1 Cl at 1.83 Å. One Cl lies 2.33 Å along the normal and 0.67 Å sideways from a site of B, with 1 B at 1.83 Å. One Cl lies 2.14 Å along the normal and 0.59 Å sideways from a site of N, with 1 B at 1.89 Å. From it, that site's other neighbours are 1 B at 3.13 Å. A site of N is empty, and around it B–B is 1.98 Å, against 2.50 Å in the perfect sheet. The sheet bends by 0.3 Å across the cell. The Cl and the other Cl are 4.68 Å apart.", "largest_moments_μB": ["B 0.31", "B 0.20", "B 0.10", "Cl 0.08", "Cl 0.07"], "Bader_charges_e": ["B +1.11", "Cl -0.78", "Cl -0.76"], "one_electron_levels_in_the_gap_eV": {"HSE06": ["0.11: up, filled, 54% on N, 36% on B, 10% on Cl", "0.20: up, filled, 48% on Cl, 27% on B, 25% on N", "0.25: up, filled, 59% on N, 21% on B, 20% on Cl", "0.38: up, filled, 66% on N, 19% on Cl, 15% on B", "0.51: up, filled, 70% on N, 18% on B, 12% on Cl", "3.09: up, filled, 68% on B, 17% on Cl, 16% on N", "5.63: up, empty, 77% on B, 19% on N", "0.13: down, filled, 52% on N, 37% on B, 10% on Cl", "0.26: down, filled, 59% on N, 21% on B, 20% on Cl", "0.37: down, filled, 38% on Cl, 35% on N, 27% on B", "0.40: down, filled, 59% on N, 26% on Cl, 15% on B", "0.59: down, filled, 61% on N, 25% on B, 14% on Cl", "5.08: down, empty, 75% on B, 13% on N, 12% on Cl"], "r²SCAN+rVV10 with spin–orbit coupling": ["0.16 (×2): filled", "0.25: filled", "0.29 (×2): filled", "0.40 (×2): filled", "0.44: filled", "0.53: filled", "0.59: filled", "2.86: filled", "4.36: empty", "4.81: empty", "4.91: empty"]}, "charge_correction_eV": 1.0, "nearest_atoms": ["B -0.68 0.10 -0.68", "Cl 0.17 -0.15 -2.28", "Cl 0.18 1.16 2.21", "B 1.12 -2.56 0.01", "B 2.12 -0.85 0.12", "N -1.54 -1.11 -0.23", "B 0.84 1.39 0.45", "B -1.64 1.48 -0.32", "N -0.18 -3.28 -0.07", "B -1.46 -2.55 -0.13", "N 2.10 0.61 0.21", "N 0.87 2.86 0.06", "B -2.84 -0.55 0.01", "N -2.90 0.88 0.04", "N -1.59 2.93 -0.27", "N 2.25 -3.47 0.00", "N 3.47 -1.39 0.08", "B -0.33 3.62 -0.14", "B 3.51 -2.81 0.02"], "next_states_found": [{"higher_by_eV": {"HSE06": 0.93}, "net_spin_μB": 1, "structure": "One B lies 0.51 Å along the normal and 0.75 Å sideways from a site of N, with 1 N at 1.56 Å, 2 B at 1.77 and 1.97 Å and 1 Cl at 1.84 Å. One Cl lies 2.32 Å along the normal and 1.20 Å sideways from a site of N, with 1 B at 2.01 Å. From it, that site's other neighbours are 1 B at 2.89 Å. One Cl lies 2.32 Å along the normal and 0.43 Å sideways from a site of N, with 1 B at 1.84 Å. Around a taken site of N, B–B has closed from 2.50 to 1.93 Å. A site of B is empty. The sheet bends by 0.4 Å across the cell. The Cl and the other Cl are 3.42 Å apart."}, {"higher_by_eV": {"HSE06": 1.16}, "net_spin_μB": 1, "structure": "One B lies 0.46 Å along the normal and 0.53 Å sideways from a site of N, with 2 B at 1.66 and 1.76 Å, 1 N at 1.75 Å and 1 Cl at 1.95 Å. One Cl lies 2.06 Å along the normal and 0.69 Å sideways from a site of N, with 1 B at 1.82 Å. From it, that site's other neighbours are 1 B at 2.83 Å. One Cl lies 2.42 Å along the normal and 0.54 Å sideways from a site of N, with 1 B at 1.95 Å. A site of B is empty. The sheet bends by 0.8 Å across the cell. The Cl and the other Cl are 3.39 Å apart."}]}, {"charge": -2, "method": "HSE06", "net_spin_μB": 0, "structure": "One B lies 0.47 Å along the normal and 0.56 Å sideways from a site of N, with 2 B at 1.65 and 1.75 Å, 1 N at 1.70 Å and 1 Cl at 1.98 Å. One Cl lies 2.34 Å along the normal and 1.16 Å sideways from a site of N, with 1 B at 2.04 Å. From it, that site's other neighbours are 1 B at 2.89 Å. One Cl lies 2.45 Å along the normal and 0.63 Å sideways from a site of N, with 1 B at 1.98 Å. A site of B is empty. Of the host's atoms, these have drawn together: B–B from 2.50 to 1.91 Å. The sheet bends by 0.6 Å across the cell. The Cl and the other Cl are 3.88 Å apart.", "Bader_charges_e": ["B +1.01", "Cl -0.74", "Cl -0.71"], "one_electron_levels_in_the_gap_eV": {"HSE06": ["0.18: filled, 70% on N, 20% on B, 10% on Cl", "0.36: filled, 44% on N, 38% on Cl, 18% on B", "0.44: filled, 66% on N, 17% on B, 17% on Cl", "0.54: filled, 65% on N, 19% on B, 16% on Cl", "1.04: filled, 67% on Cl, 17% on B, 16% on N", "1.08: filled, 51% on Cl, 33% on N, 16% on B", "1.39: filled, 63% on Cl, 27% on N, 9% on B", "1.64: filled, 58% on N, 27% on Cl, 16% on B", "2.01: filled, 51% on B, 30% on Cl, 19% on N", "2.94: filled, 69% on B, 21% on Cl, 10% on N"], "r²SCAN+rVV10 with spin–orbit coupling": ["0.22 (×2): filled", "0.41 (×2): filled", "0.48 (×2): filled", "0.58 (×2): filled", "1.05 (×2): filled", "1.12 (×2): filled", "1.43 (×2): filled", "1.63 (×2): filled", "1.98 (×2): filled", "2.91 (×2): filled"]}, "charge_correction_eV": 3.89, "nearest_atoms": ["B -0.67 0.79 0.57", "Cl 1.36 -2.00 2.57", "Cl -0.95 1.12 2.49", "B 0.84 1.64 0.36", "N -1.53 -0.63 0.20", "B 2.12 -0.50 0.22", "B 1.17 -2.12 0.55", "B -1.75 1.92 0.00", "B -1.44 -2.09 0.24", "N -0.20 -2.85 0.31", "N 2.13 1.00 0.26", "N 0.85 3.19 0.28", "B -2.83 -0.13 -0.13", "N -1.65 3.36 -0.04", "N -2.96 1.28 -0.38", "N 2.27 -3.08 0.13", "N 3.47 -1.00 0.00", "B -0.37 3.98 0.15", "B 3.50 -2.43 -0.03"]}], "lowest_neutral_shapes_of_the_search": [{"method": "r²SCAN+rVV10, roughly, in the small cell", "above_the_lowest_eV": 0.0, "net_spin_μB": 0, "structure": "One B lies 0.81 Å along the normal and 0.77 Å sideways from a site of B, with 1 N at 1.46 Å, 1 Cl at 1.78 Å and 1 B at 1.79 Å. One Cl lies 2.37 Å along the normal and 0.65 Å sideways from a site of B, with 1 B at 1.78 Å. One Cl lies 1.88 Å along the normal and 0.29 Å sideways from a site of N, with 1 B at 1.81 Å. From it, that site's other neighbours are 1 B at 2.86 Å. A site of N is empty, and around it B–B is 2.06 Å, against 2.50 Å in the perfect sheet. The sheet bends by 0.4 Å across the cell. The Cl and the other Cl are 4.45 Å apart."}, {"method": "r²SCAN+rVV10, roughly, in the small cell", "above_the_lowest_eV": 1.28, "net_spin_μB": 0, "structure": "One B lies 0.45 Å along the normal and 0.43 Å sideways from a site of N, with 2 B at 1.64 and 1.75 Å and 1 Cl at 1.93 Å. One Cl lies 1.28 Å along the normal and 0.18 Å sideways from a site of N, with 2 B at 1.88 Å. One Cl lies 2.40 Å along the normal and 0.66 Å sideways from a site of N, with 1 B at 1.93 Å. A site of B is empty. The sheet bends by 0.7 Å across the cell. The Cl and the other Cl are 3.13 Å apart."}, {"method": "r²SCAN+rVV10, roughly, in the small cell", "above_the_lowest_eV": 1.39, "net_spin_μB": 0, "structure": "One Cl lies 2.16 Å along the normal and 0.76 Å sideways from a site of N, with 1 B at 1.81 Å. From it, that site's other neighbours are 2 B at 3.06 and 3.11 Å. One Cl lies 2.16 Å along the normal and 0.75 Å sideways from a site of N, with 1 B at 1.81 Å. From it, that site's other neighbours are 2 B at 3.06 and 3.10 Å. Around a taken site of N, B–B has closed from 2.50 to 2.07 Å. Around a taken site of N, B–B has closed from 2.50 to 2.07 Å. The two sites are 2.50 Å apart. The sheet bends by 0.3 Å across the cell. The Cl and the other Cl are 3.84 Å apart."}, {"method": "r²SCAN+rVV10, roughly, in the small cell", "above_the_lowest_eV": 1.44, "net_spin_μB": 0, "structure": "One Cl lies 2.18 Å along the normal and 0.69 Å sideways from a site of N, with 1 B at 1.81 Å. From it, that site's other neighbours are 2 B at 3.00 and 3.04 Å. One Cl lies 2.15 Å along the normal and 0.68 Å sideways from a site of N, with 1 B at 1.80 Å. From it, that site's other neighbours are 2 B at 3.16 and 3.20 Å. Around a taken site of N, B–B has closed from 2.50 to 2.05 Å. The two sites are 2.50 Å apart. The sheet bends by 0.7 Å across the cell. The Cl and the other Cl are 5.91 Å apart."}], "run_times": ["r²SCAN+rVV10 single point in our DFT code (50 atoms): 9 s on 4 vCPUs (AMD EPYC).", "r²SCAN+rVV10 rough relaxations of the search, up to eight in turn, in our DFT code, 18 runs (50 atoms): 47 to 1,139 s each on 4 vCPUs (AMD EPYC 9755).", "relaxations with a learned potential, and not DFT (50 atoms): 4 s on one shared H100.", "relaxations with the learned potential PET-MAD, and not DFT (50 atoms): 159 s on 16 vCPUs (AMD EPYC).", "r²SCAN+rVV10 single point in our DFT code, 7 runs (162 atoms): 28 to 118 s each on 16 vCPUs (AMD EPYC, AMD EPYC 9755, Intel Xeon 6975P-C, Intel Xeon Platinum 8488C).", "r²SCAN+rVV10 relaxation in our DFT code, 9 runs (162 atoms): 162 to 760 s each on 16 vCPUs (AMD EPYC 9755, Intel Xeon 6975P-C).", "HSE06 single point in our DFT code (162 atoms): 16 s on one H200.", "HSE06 relaxation in our DFT code, 17 runs (162 atoms): 15 to 50 s each on one H100.", "HSE06 search for a lower electronic state in our DFT code, 5 runs (162 atoms): 31 to 52 s each on one H100.", "r²SCAN+rVV10 search for a lower electronic state in our DFT code, 5 runs (162 atoms): 186 to 269 s each on 16 vCPUs (AMD EPYC 9755, Intel Xeon 6975P-C).", "screened hybrid single point in our DFT code (162 atoms): 33 s on one H200.", "screened hybrid single point with a search for a lower electronic state in our DFT code, 5 runs (162 atoms): 39 to 80 s each on one H100.", "rev-vdW-DF2 single point in our DFT code (162 atoms): 27 s on 16 vCPUs (AMD EPYC).", "rev-vdW-DF2 relaxation with a search for a lower electronic state in our DFT code, 5 runs (162 atoms): 121 to 507 s each on 16 vCPUs (AMD EPYC 9755, Intel Xeon 6975P-C).", "r²SCAN+rVV10 spin–orbit single point in our DFT code (162 atoms): 14 s on one H200.", "r²SCAN+rVV10 spin–orbit single point with a search for a lower electronic state in our DFT code, 5 runs (162 atoms): 11 to 24 s each on one H100."]}